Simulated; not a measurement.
{"formula": "AgBiS2", "space_group": "R-3m", "property": "Seebeck coefficient against doping and temperature", "of": {"carriers": "electrons"}, "method": {"name": "Boltzmann equation at a constant relaxation time, on r²SCAN's bands with spin–orbit coupling", "program": "The DFT code and BoltzTraP2 26.3.1", "known_error": "In our tests on 18 doped crystals with gaps under 1 eV in r²SCAN, it missed 76 measured coefficients by 24 μV/K in the median, and nine in ten by under 100."}, "notes": ["BoltzTraP2 interpolated the bands from 623 k-points that symmetry leaves distinct, and misses further points near the edges by about 1 meV.", "Each mass is that of one parabolic band with as many electrons and the same conductivity or Seebeck coefficient. Those are of the electrons alone, and count the undoped crystal's own among them.", "While one sign of carrier conducts, the coefficient depends on how the relaxation time changes with energy, and not on its length. The second set of values has scattering in proportion to the density of states, which in doped crystals missed measurements by more, nearly always falling short, and sometimes had the wrong sign.", "Doping only moves the Fermi level in the static crystal's bands, which is crude at 10²¹ per cm³. Phonon drag and polarons are left out, and whether the crystal can be so doped or so heated isn't calculated.", "The remaining notes are on the crystal's structure and ground state.", "A measured crystal that otherwise matches it is reported with a distortion to a lower symmetry, which the calculated one lacks.", "A real form can lie above another if it is made at high pressure or temperature. DFT can also misrank two forms, as r²SCAN puts rutile above anatase, and hcp Co above bcc.", "r²SCAN puts Cu's and Ag's filled d levels too high, so such a compound's gap is typically 0.6 to 1.1 eV too narrow, and can close.", "With spin–orbit coupling a gap in r²SCAN is usually too narrow, so it needn't be nearer the real one than the gap without."], "caution": "Some of these results are doubtful; see the notes after them.", "values": {"net_doping_per_cm3": [1e+18, 1e+19, 1e+20, 1e+21], "seebeck_coefficient_microvolt_per_K": {"300 K": [-403, -224, -87, -34], "600 K": [4, -278, -147, -63], "900 K": [127, 23, -180, -95]}, "seebeck_coefficient_with_scattering_by_density_of_states_microvolt_per_K": {"300 K": [-301, -124, -50, -8], "600 K": [-267, -226, -86, -5], "900 K": [-149, -171, -119, -15]}, "seebeck_coefficient_by_axis_microvolt_per_K": {"a": {"300 K": [-405, -226, -88, -29], "600 K": [-82, -291, -146, -55], "900 K": [58, -40, -181, -84]}, "c": {"300 K": [-341, -158, -25, -92], "600 K": [549, 99, -189, -147], "900 K": [449, 428, -147, -193]}}, "conductivity_over_relaxation_time_1e18_per_ohm_m_s": {"300 K": [0.096, 0.9, 7.1, 33], "600 K": [0.31, 0.77, 6.2, 33], "900 K": [2.0, 2.0, 5.5, 33]}, "conductivity_over_relaxation_time_by_axis_1e18_per_ohm_m_s": {"a": {"300 K": [0.14, 1.3, 11, 45], "600 K": [0.41, 1.1, 9.1, 45], "900 K": [2.4, 2.5, 7.9, 44]}, "c": {"300 K": [0.011, 0.086, 0.28, 8.6], "600 K": [0.13, 0.074, 0.29, 9.0], "900 K": [1.0, 0.8, 0.56, 10]}}, "undoped_seebeck_coefficient_microvolt_per_K": {"300 K": 51, "600 K": 116, "900 K": 138}, "undoped_seebeck_coefficient_with_scattering_by_density_of_states_microvolt_per_K": {"300 K": -518, "600 K": -244, "900 K": -145}, "undoped_seebeck_coefficient_by_axis_microvolt_per_K": {"a": {"300 K": -84, "600 K": 24, "900 K": 70}, "c": {"300 K": 751, "600 K": 564, "900 K": 450}}, "undoped_conductivity_over_relaxation_time_1e18_per_ohm_m_s": {"300 K": 0.0025, "600 K": 0.31, "900 K": 2.0}, "undoped_conductivity_over_relaxation_time_by_axis_1e18_per_ohm_m_s": {"a": {"300 K": 0.0032, "600 K": 0.39, "900 K": 2.4}, "c": {"300 K": 0.0012, "600 K": 0.16, "900 K": 1.1}}, "undoped_carriers_of_each_sign_per_cm3": {"300 K": 1.3e+16, "600 K": 2e+18, "900 K": 1.5e+19}, "fermi_level_above_the_conduction_band_bottom_eV": {"300 K": [-0.05, 0.02, 0.12, 0.4], "600 K": [-0.12, -0.05, 0.1, 0.38], "900 K": [-0.11, -0.09, 0.06, 0.37]}, "conductivity_mass_in_electron_masses": {"300 K": [0.29, 0.31, 0.4, 0.86], "600 K": [0.39, 0.39, 0.46, 0.86], "900 K": [0.48, 0.49, 0.53, 0.86]}, "seebeck_mass_in_electron_masses": {"300 K": [0.49, 0.55, 0.66, 1.2], "600 K": [0.61, 0.62, 0.64, 1.1], "900 K": [0.67, 0.67, 0.7, 1.1]}, "highest_power_factor_over_relaxation_time_1e10_W_per_m_K2_s": {"300 K": 6.4, "600 K": 13, "900 K": 29}, "doping_at_that_power_factor_per_cm3": {"300 K": 5e+19, "600 K": 8e+19, "900 K": 1e+21}, "seebeck_coefficient_at_that_power_factor_microvolt_per_K": {"300 K": -129, "600 K": -160, "900 K": -95}, "with_a_coefficient_of_at_least_100_microvolt_per_K": {"highest_power_factor_over_relaxation_time_1e10_W_per_m_K2_s": {"900 K": 27}, "doping_at_that_power_factor_per_cm3": {"900 K": 8e+20}, "seebeck_coefficient_at_that_power_factor_microvolt_per_K": {"900 K": -100}}, "gap_of_these_bands_eV": 0.37}, "structure": {"cell": {"a": 4.027, "c": 19.014}, "sites": [["Ag", "3a", 0, 0, 0], ["Bi", "3b", 0, 0, 0.5], ["S", "6c", 0, 0, 0.2524]], "relaxed_in": "r²SCAN", "starting_structure": "a measured one from the Crystallography Open Database"}, "ground_state": {"method": "r²SCAN", "program": "dft", "energy_above_hull_meV_per_atom": 10, "magnetic_order": "none"}, "notes_on_the_results": {"notes": ["The undoped crystal's own electrons and holes change the coefficient by 10 μV/K or more up to 10¹⁹ per cm³ at 600 K and up to 10²⁰ at 900 K, and the second set's often at heavier doping and lower temperature too. Those values, of which some even have their sign reversed, hang on the gap, and on giving electrons and holes the same relaxation time. r²SCAN usually makes a gap too narrow. HSE06 gives these bands a gap of 0.67 eV.", "The bands have a gap of 0.37 eV, against a gap of 0.79 eV without spin–orbit coupling.", "Within 0.3 eV of their bottom, the conduction bands have minima at Γ (one valley) and at the zone-boundary point k = (0, 0, 1.5) (one valley, 0.07 eV higher). Here k is in the reciprocal axes of the conventional cell. Valleys with a barrier of under 15 meV between them count as one.", "The undoped values hang on the gap, and the coefficient above all on the assumption that electrons and holes have the same relaxation time. At 300, 600 and 900 K the two sets disagree even in its sign, so the bands alone don't settle it. At 300 K they hold only for a perfect crystal, since a real one's defects can outnumber so few carriers.", "The values without an axis are for grains of all orientations side by side. It can conduct under 5% as well along c as it does at best, so the coefficient there is of little use, and a few carriers of the other sign can set it.", "The highest power factor is sought among the dopings of 10¹⁷ to 10²¹ per cm³ that give the coefficient the carriers' own sign, and leave the Fermi level within 0.5 eV of the gap. At 900 K it is still rising at one of those limits. At 900 K its coefficient is under 100 μV/K in size, so the carriers' own conduction of heat would leave a poor thermoelectric.", "The remaining notes are on the crystal's structure and ground state.", "The crystal's relaxation began in space group P-3m1 with 12 atoms in the primitive cell, and ended within 0.03 Å of the higher symmetry of space group R-3m.", "The crystal lies 10 meV per atom above another structure of this formula, one from our own calculations in space group P3_121."]}, "run_times": {"this_property": ["r²SCAN+SOC single point with band energies (4 atoms, 196 k-points, bands at 58 k-points): 14 s on 4 vCPUs (AMD EPYC).", "r²SCAN+SOC single point with band energies, 3 runs (4 atoms, 196 k-points): from 9 s (bands at 138 k-points) to 12 s (bands at 262 k-points) on 16 vCPUs (AMD EPYC), summing to 32 s.", "BoltzTraP2, band interpolation and Boltzmann transport (4 atoms, 3 bands, 623 irreducible k-points): 32 s on 4 vCPUs (AMD EPYC).", "BoltzTraP2, band interpolation and search for valleys (4 atoms, 3 bands, 623 irreducible k-points): 28 s on 4 vCPUs (AMD EPYC).", "Together these used 13 vCPU-minutes."]}}